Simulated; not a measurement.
{"formula": "Pd6AuIn", "space_group": "P-6m2", "property": "Mössbauer parameters", "of": {"nucleus": "197Au"}, "method": {"name": "r²SCAN", "program": "dft", "known_error": "Those of linear gold(I) were 11 to 38% too small, and those of square-planar gold(III) up to 1.9 mm/s off, most of all where the measured one is near zero."}, "notes": ["Spin–orbit coupling is left out, which can move the gradients at and beside Au and In. In our tests it moved some heavy elements' by next to nothing, and Bi's in Bi₂Se₃ by over half."], "caution": "Some of these results are doubtful; see the notes after them.", "values": {"sites": {"Au": {"isomer_shift_mm_per_s": null, "quadrupole_splitting_mm_per_s": -0.09}}}, "structure": {"cell": {"a": 5.609, "c": 4.632}, "sites": [["Pd", "3j", 0.5013, 0.4987, 0], ["Pd", "3k", 0.833, 0.167, 0.5], ["Au", "1a", 0, 0, 0], ["In", "1d", "1/3", "2/3", 0.5]], "relaxed_in": "r²SCAN", "starting_structure": "a calculated one from the Alexandria database"}, "ground_state": {"method": "r²SCAN", "program": "dft", "energy_above_hull_meV_per_atom": 24, "magnetic_order": "none"}, "notes_on_the_results": {"notes": ["The parameters are for atoms at rest. Velocities are for the γ ray of 77.3 keV. The splitting has the sign of eQVzz, for the ground level's tabulated quadrupole moment Q of +547 mb (Stone, IAEA, INDC(NDS)-0833, 2021).", "At Au the isomer shift comes out as +1.12 mm/s.", "At Au, a coarser mesh of k-points changes the quadrupole splitting by 0.04 mm/s.", "So its gradient, in 10²¹ V/m², isn't given as a value: Vzz = −0.88 along c and η = 0.", "By Löwdin's projections in the DFT code, Au's d orbitals hold 9.70 electrons, and dxy + dx²−y² − (dxz + dyz)/2 − dz² is −0.03, with z along the axis of Vzz. These counts move charge from anions to cations, so they compare only between sites with like neighbours, and to about 0.03 electron. A positive imbalance makes Vzz more positive, but uneven p orbitals, which aren't counted, often outweigh it.", "The isomer shift is against a source in Pt, from the density at the nucleus by a straight line that is fitted to the measured shifts of 12 sites. It misses those by nearly a fifth of their range, so the shift isn't given as a value.", "The remaining notes are on the crystal's structure and ground state.", "Another structure of this formula, one built by analogy with a form of Pd₆AuCd, in space group C2/m, lies 24 meV per atom below the crystal."]}, "run_times": {"this_property": ["r²SCAN single point with electric field gradients (8 atoms, 4,050 k-points): 60 s on 4 vCPUs (Intel Xeon).", "r²SCAN single point with electric field gradients on a coarser k-mesh as a check (8 atoms, 2,016 k-points): 70 s on 4 vCPUs (Intel Xeon).", "r²SCAN single point (8 atoms, 891 k-points): 31 s on 4 vCPUs (AMD EPYC).", "Together these used 11 vCPU-minutes."]}}